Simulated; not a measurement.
{"formula": "MnPtF6", "space_group": "R-3", "property": "band gap and magnetic moments under pressure", "method": {"name": "r²SCAN+U (U = 1.7 eV on Mn), from cells of slightly less and more volume with the shape and atoms relaxed, at 0 K", "program": "dft", "known_error": "In our tests of r²SCAN on nine mostly stiff crystals without moments, the gap's dE/d ln V was on average 1.0 eV from the measured one and its dE/dP 7 meV per GPa, though a soft crystal's error per GPa can be many times that, and those tests say nothing of a magnet's slopes."}, "notes": ["The slopes leave out spin–orbit coupling, which can change them.", "The remaining notes are on the crystal's structure and ground state.", "In our tests on five chlorides and bromides, the gap in r²SCAN with a U was up to 1.5 eV too narrow. We have tested no fluoride, whose gap may be several eV too narrow.", "r²SCAN+U can choose the wrong magnetic order, or give one to a crystal that really has none."], "caution": "Some of these results are doubtful; see the notes after them.", "values": {"gap_slope_with_pressure_meV_per_GPa": -36.9, "gap_slope_with_log_volume_eV": 0.95, "least_direct_gap_slope_with_log_volume_eV": 0.49, "log_moment_slope_with_log_volume": 0.0, "hydrostatic_bulk_modulus_GPa": 25.9}, "structure": {"cell": {"a": 5.083, "c": 14.201}, "sites": [["Mn", "3a", 0, 0, 0], ["Pt", "3b", 0, 0, 0.5], ["F", "18f", 0.0152, 0.3641, 0.2472]], "relaxed_in": "r²SCAN+U (U = 1.7 eV on Mn)", "starting_structure": "a measured one from the Crystallography Open Database"}, "ground_state": {"method": "r²SCAN+U", "program": "dft", "energy_above_hull_meV_per_atom": 0, "band_gap_eV": 2.27, "band_gap_with_spin_orbit_eV": 2.27, "magnetic_order": "antiferromagnetic"}, "notes_on_the_results": {"notes": ["With 2% less and more volume (steps of 0.02 in ln V), and the shape and atoms relaxed, in the same magnetic order, the pressure changes by +0.56 and −0.48 GPa, which is a bulk modulus of 25.9 GPa. Each 1% of volume changes a by 0.55% and c by −0.11%.", "The r²SCAN+U gap changes by −20 meV when squeezed and by +19 meV when stretched, so dE/d ln V is 0.95 eV and dE/dP is −36.9 meV per GPa.", "The least direct gap changes by −10 meV when squeezed and by +9 meV when stretched, so its dE/d ln V is 0.49 eV and its dE/dP is −18.9 meV per GPa.", "The integral of the spin density's size, which is 0.62 μB per atom, changes by −0.01% when squeezed and by 0.00% when stretched, so d ln m/d ln V is 0.00.", "A slope of under 1 eV in the volume is within the method's error, so even its sign is unsure."]}, "run_times": {"this_property": ["r²SCAN+U relaxation in a fixed cell, 9 runs (16 atoms, 192 k-points, spin-polarised): from 29 s (3 steps) to 54 s (4 steps) on 16 vCPUs (AMD EPYC), summing to 6.2 min.", "r²SCAN+U single point with band energies, 3 runs (16 atoms, 192 k-points, bands at 89 k-points, spin-polarised): 20 to 23 s each on 16 vCPUs (AMD EPYC), summing to 63 s.", "Together these used 1.9 vCPU-hours."]}}